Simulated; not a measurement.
{"material": "amorphous Hf₆₀Al₁₆Zr₁₆La₈ oxide", "nominal_atomic_percent": {"Al": 5.56, "Hf": 20.83, "La": 2.78, "O": 65.28, "Zr": 5.56}, "how_its_cells_were_made": "The learned potential PET-MAD-S 1.6 cooled 6 melts of about 99 atoms (starting temperature 4100 to 4500 K) at 91 to 99 K/ps, with its pressure corrected to DFT's, to 45% of their starting temperature, and then to 300 K in a few ps. VASP, in r²SCAN+rVV10 without spin, then relaxed each glass's atoms and volume at 0 K. Springs kept the hot anions from pairing. So fast a quench leaves more disorder than a real glass has, and the composition may really crystallise or unmix.", "cell": "Number 6 of 6. One cell's values scatter about the glass's.", "atoms_in_the_cell": {"Al": 6, "Hf": 21, "La": 4, "O": 67, "Zr": 5}, "structure": {"method": "A learned potential's quench, last relaxed in r²SCAN+rVV10 by our DFT code.", "cubic_cell_side_angstrom": 11.05, "positions_angstrom": {"Al": [[0.9, 1.08, 2.03], [5.2, 8.55, 6.98], [10.32, 3.52, 6.48], [9.97, 1.24, 8.6], [9.0, 1.84, 0.62], [11.02, 3.9, 1.43]], "Hf": [[7.31, 1.97, 3.38], [8.28, 5.45, 5.65], [7.96, 7.0, 8.94], [0.36, 5.45, 4.32], [4.64, 10.05, 0.5], [10.67, 6.23, 10.43], [5.34, 2.89, 0.63], [10.13, 8.05, 5.88], [5.33, 0.61, 8.89], [0.69, 9.59, 0.7], [9.56, 7.09, 2.16], [9.24, 10.7, 3.23], [5.62, 3.2, 5.9], [10.24, 9.33, 8.88], [5.09, 6.73, 0.53], [2.72, 8.35, 9.35], [7.94, 9.58, 0.22], [2.6, 4.86, 10.53], [4.93, 5.66, 7.8], [7.99, 3.42, 8.58], [7.78, 5.02, 0.51]], "La": [[3.11, 3.42, 3.32], [3.66, 10.88, 4.42], [7.53, 10.94, 6.36], [6.41, 8.71, 3.44]], "O": [[7.25, 10.94, 3.6], [8.69, 8.91, 2.19], [9.42, 2.25, 7.29], [6.38, 1.54, 5.19], [8.87, 5.0, 9.78], [8.39, 0.34, 1.29], [10.1, 7.29, 8.85], [9.79, 5.13, 1.37], [0.07, 10.6, 2.41], [6.88, 6.61, 4.7], [0.99, 3.53, 6.28], [3.72, 2.31, 5.54], [9.94, 10.05, 10.82], [6.71, 1.79, 7.95], [3.45, 3.51, 0.81], [8.57, 7.25, 6.8], [7.24, 3.9, 4.44], [6.79, 4.71, 7.1], [2.49, 8.95, 1.41], [2.39, 3.2, 9.29], [0.66, 4.48, 10.98], [6.68, 3.54, 10.19], [0.61, 1.01, 8.82], [7.89, 3.0, 1.43], [2.13, 1.32, 3.22], [0.53, 6.97, 2.98], [5.42, 2.3, 2.53], [1.62, 0.48, 0.53], [0.63, 6.69, 5.93], [10.66, 2.18, 1.32], [0.09, 9.15, 7.1], [6.34, 10.7, 10.56], [6.13, 7.39, 8.07], [3.08, 6.11, 1.08], [5.77, 10.11, 7.81], [6.64, 6.28, 10.37], [9.25, 9.6, 4.93], [2.95, 5.34, 7.21], [7.64, 6.22, 2.23], [6.2, 8.61, 0.99], [5.49, 9.49, 5.44], [2.45, 5.77, 4.24], [9.09, 2.08, 9.91], [4.48, 1.31, 10.74], [5.75, 4.84, 1.33], [9.23, 1.54, 3.8], [8.12, 8.9, 9.36], [4.7, 3.63, 7.65], [9.19, 10.83, 8.08], [3.48, 10.35, 9.78], [9.26, 4.67, 7.34], [3.55, 1.23, 8.05], [9.55, 6.65, 4.29], [4.8, 7.0, 2.69], [0.88, 4.07, 2.87], [4.71, 6.9, 6.15], [2.79, 8.49, 4.42], [3.36, 8.44, 7.5], [0.05, 7.67, 0.74], [4.64, 10.32, 2.49], [8.82, 7.11, 0.12], [4.76, 4.48, 4.63], [1.08, 9.38, 9.75], [4.24, 5.75, 9.72], [4.23, 8.23, 10.61], [9.86, 4.25, 4.95], [1.61, 6.62, 9.75]], "Zr": [[6.04, 5.43, 3.41], [2.75, 3.16, 7.25], [2.72, 7.01, 5.91], [2.57, 7.36, 2.67], [2.33, 1.11, 9.75]]}}, "density": {"method": "The volume that VASP's r²SCAN+rVV10 gave after the learned potential's quench.", "known_error": "It was 4% from the measured density (root mean square) in 45 oxide glasses and dense films.", "g_per_cm3": 7.38}, "thermal_conductivity": {"method": "Calculated by the harmonic theory of Allen and Feldman, in r²SCAN+rVV10 without spin, by our plane-wave PAW DFT code. That relaxed the cell's atoms again at its volume, to 0.003 eV/Å, and found its force constants by perturbation theory, at 500 eV and Γ. They were interpolated to 4×4×4 wavevectors, with the long-ranged forces of the Born charges. A mode's diffusivity sums its couplings to the others by the heat flux, and we gave that sum's delta function a Gaussian's standard deviation of 1.1 meV, which is four spacings of the lower half of the modes. The modes have Bose–Einstein statistics, and the structure is frozen at every temperature. Anharmonicity, the long free paths of sound waves, any electrons' heat and a film's interfaces are left out.", "known_error": "It usually reads low, and it failed its check on films. For about 55 bulk oxide glasses at room temperature, it gave a median 0.8 of the measured value, and 0.65 to 1.1 for eight in ten. About a quarter of those were measured as diffusivities, which we multiplied by our own heat capacities. For 19 oxide and nitride films the median was 0.8 too, but that range was 0.5 to 1.6, and it predicted the changes between one laboratory's films no better than assuming none. In–Zn and In–Ga–Zn oxides read 0.45 to 0.75, and no oxide of Hf or Zr could be checked. Other temperatures are nearly unchecked, and the cold values can be much lower still, as Si₃N₄'s was at 100 K.", "at_300_k_w_per_m_k": 0.768, "along_x_y_and_z_at_300_k_w_per_m_k": [0.818, 0.752, 0.735], "by_temperature_w_per_m_k": {"100 K": 0.372, "150 K": 0.517, "200 K": 0.628, "250 K": 0.71, "300 K": 0.768, "400 K": 0.842, "500 K": 0.883, "600 K": 0.908}}, "dielectric_response": {"method": "Perturbation theory in r²SCAN+rVV10 by our DFT code, on a shifted 2×2×2 mesh, with the ions' part from the harmonic modes at Γ. One soft mode can dominate that part in a cell.", "known_error": "These weren't themselves checked against measurements. In 356 oxide cells both constants were a median 2% above those of a method in VASP, whose static constant erred by about 25% against measured oxides. That one was 1.6 to 1.8 times too high for five of nine films with much La or Zr, and only 0.4 to 0.6 of the four highest measured constants, those of Nb₂O₅, SrTa₂O₆, LaLuO₃ and a bismuth borate.", "electronic_dielectric_constant": 4.02, "static_dielectric_constant": 18.7, "mean_born_charges_e": {"Al": 2.94, "Hf": 4.77, "La": 4.16, "O": -2.38, "Zr": 5.06}}, "run_times": ["r²SCAN+rVV10 relaxation, perturbation theory with a field and Allen–Feldman sums in our DFT code (103 atoms): 823 s on 16 vCPUs (AMD EPYC)."]}